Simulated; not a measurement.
{"formula": "BaSO4", "space_group": "Pnma", "property": "point defect", "of": {"defect": "interstitial Ba"}, "method": {"name": "r²SCAN supercell at one k-point, searched from several starting structures in PBEsol, corrected for its size, and set against HSE06's band edges", "program": "VASP 6.6.1, with our DFT code for the band edges and the permittivity, and pydefect 0.10.1 for the correction", "known_error": "This sort of defect wasn't checked systematically, but donors' levels deeper than 0.1 eV were 0.4 eV from measured ones on average, and anion vacancies' 0.6 eV; formation energies were 0.5 eV off for Schottky and Frenkel pairs, nearly all in halides, and a like calculation of neutral oxygen vacancies was 0.8 eV off."}, "notes": ["Charges from +2 to −4 were calculated, in a supercell of 96 atoms whose images lie 11.4 Å apart. There, at one mean-value k-point, away from Γ, VASP relaxed 14 defect structures with PBEsol, and then, with r²SCAN, the best at each charge that the defect held. A relaxation stops, often at its first step in the second functional, once it is predicted to gain under 4 meV more in the first or 8 meV in the second, and that gain is counted. One that runs out of steps may have up to 50 meV left. The size correction (after Kumagai and Oba) uses a static permittivity of 8.5 to 16.0 by axis.", "The remaining notes are on the crystal's structure and ground state.", "The gap in r²SCAN is typically 20 to 30% too narrow, by our tests."], "caution": "Some of these results are doubtful; see the notes after them.", "structure": {"cell": {"a": 8.905, "b": 5.454, "c": 7.177}, "sites": [["Ba", "4c", 0.1845, 0.25, 0.1578], ["S", "4c", 0.0635, 0.25, 0.6906], ["O", "4c", 0.1851, 0.25, 0.5502], ["O", "4c", 0.4135, 0.25, 0.8941], ["O", "8d", 0.0807, 0.0291, 0.8115]], "relaxed_in": "r²SCAN", "starting_structure": "a measured one from the Crystallography Open Database"}, "values": {"stable_charges": null, "transition_levels": null}, "ground_state": {"method": "r²SCAN", "program": "our DFT code", "energy_above_hull_meV_per_atom": 0, "magnetic_order": "none"}, "notes_on_the_results": {"notes": ["The band edges are HSE06's, by our DFT code, 8.1 eV apart. Aligned by the mean electrostatic potential, HSE06's valence-band top lies 0.84 eV below r²SCAN's, and its conduction-band bottom 0.32 eV above r²SCAN's, whose gap is 6.96 eV with the supercell's settings. Unless it is said below, a deep level stays put while those edges move, so its depth changes by that edge's shift.", "The defect's levels aren't settled, since at a charge of +2 and −4 the whole cell rearranged.", "The study goes on without counting those runs of the defect, so none of the numbers below is settled. That leaves no calculated state at a charge of −4, though one there may be stable. It may lie far lower, so any formation energy below may be far too high, and any charge beyond those that were calculated is a guess. As the Fermi level rises through the gap, the defect's charge goes from +2 to 0, then −2, then −3. (+2/0) lies 5.25 eV above the valence-band top and 2.87 eV below the conduction-band bottom. It takes more than one electron at once (negative U), and there the charge +1 lies 0.57 eV higher. (0/−2) lies 5.77 eV above the valence-band top and 2.34 eV below the conduction-band bottom. It takes more than one electron at once (negative U), and there the charge −1 lies 0.29 eV higher. (−2/−3) lies 5.98 eV above the valence-band top and 2.14 eV below the conduction-band bottom.", "At a charge of +2, it has 8 O at 2.51 to 2.84 Å and 2 S at 2.94 to 3.01 Å, and 2 O atoms have moved 1.4 to 1.5 Å off their sites. At a charge of 0, it has 8 O at 2.51 to 3.03 Å and 2 S at 2.71 to 3.06 Å, and one O atom has moved 2.0 Å away from it. At a charge of −2, it has 6 O at 2.34 to 2.76 Å, and 3 O atoms have moved 1.1 to 1.2 Å off their sites. At a charge of −3, with one unpaired electron and 92% of the atoms' spin on one S and two O, it has 6 O at 2.40 to 2.86 Å, and one S atom has moved 1.2 Å away from it.", "Formation energy, not settled: 4.24 eV with the Fermi level in mid-gap (−3.88 eV at the valence-band top and −0.22 eV at the conduction-band bottom), under the conditions of growth that favour the defect most, with a chemical potential, counted from the element at 0 K, of −3.05 eV for Ba, in equilibrium with solid BaO from the Materials Project and solid BaS from the Materials Project. Under the conditions that favour it least, it costs 5.80 eV more. Where the energy is below zero, the defect would form until it had moved the Fermi level.", "At a charge of −2 the defect can capture a hole from the valence-band top, which frees 5.48 eV. Its luminescence isn't settled, since its levels aren't, so these numbers are only for information. The atoms then move, by 12.4 amu^½ Å in mass-weighted distance, and give 1.71 eV to phonons, so the emission peaks at 3.77 eV. Of that relaxation, 0.46 eV is the correction for the cell's size, mostly for the ions' polarisation beyond it. The motion and its forces are only those within the cell. By the forces that set off that motion, the phonons' mean energy is 43 meV, and so the Huang–Rhys factor is 40. That makes the band 0.64 eV wide at half its height in the cold, and 0.77 eV at 300 K. The two states' parabolas cross 2.1 eV up, which is the classical barrier to capture without light. Any error in HSE06's gap passes into these energies. This capture is at the level (−1/−2), 5.48 eV above the valence-band top and 2.64 eV below the conduction-band bottom. That isn't among the levels above, since the state at a charge of −1 misses being stable by 0.29 eV where it comes nearest. In that state, with one unpaired electron and 88% of the atoms' spin on one S and two O, it has 6 O at 2.36 to 2.77 Å, and one O atom has moved 1.1 Å away from it.", "At a charge of +2, −2 and −4 at least one starting structure didn't settle, or rearranged the whole cell, and is left out. At a charge of −2 or −3 the defect has more electrons than its kind usually holds. The extra electrons may be trapped on the host's atoms beside it, and no run shows whether they would be lower if trapped far away.", "These further numbers aren't settled. States at a charge of +2 and −4 aren't counted, since the whole cell rearranged. If they are counted, then by r²SCAN's own states, at +2, +1, 0, −1, −2, −3 and −4, (+2/0) lies 2.75 eV below the conduction-band bottom, and (−3/−4) lies 1.28 eV below the conduction-band bottom. The formation energy in mid-gap is then 3.99 eV, under the conditions of growth that favour the defect most.", "Only its likeliest places were calculated, so a lower one may have been missed. At a charge of 0 it has pushed one O so far that it may have taken that atom's site, and left that atom as the interstitial. The two may then cost less apart. Only the nearest neighbours are listed, so longer bonds may be left out.", "The remaining notes are on the crystal's structure and ground state.", "Learned potentials relaxed some other structures of this formula and put them higher, and DFT didn't calculate them, so one may still be lower."]}, "run_times": {"this_property": ["Our DFT code, r²SCAN single point (24 atoms, 36 k-points): 12 s on 4 vCPUs (AMD EPYC).", "Our DFT code, HSE06 single point with band energies (24 atoms, 16 k-points, bands at 2 k-points): 74 s on 16 vCPUs (AMD EPYC).", "Our DFT code, r²SCAN single point with band energies (24 atoms, 64 k-points, bands at 4 k-points): 21 s on 4 vCPUs (AMD EPYC).", "Our DFT code, r²SCAN DFPT Γ-point phonons, permittivity and Born charges with their ground state (24 atoms, 36 k-points, further k-points of its own for the field's response): 50 s on 16 vCPUs (AMD EPYC).", "pydefect, finite-size charge corrections, 25 runs: 2 to 7 s each on 4 vCPUs, summing to 1.7 min.", "Its runs, timed or not, include those on the perfect crystal, and any on an element, but not those behind its hull of competing phases."]}}